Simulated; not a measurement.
{"layers_of": "CN", "formula": "CN", "series": "Only the coverage changes.", "face": "Cu(111)", "about": "Part of a network of reactions for the thermal atomic layer deposition of Cu on itself. The slab was cut from the crystal at rev-vdW-DF2's lattice (a = 3.608 Å), and is 6.2 Å thick, with its lowest 50% of atoms held. In rev-vdW-DF2's tests of this slab with Cl, CO and an adatom, a finer k-mesh than the energies' moved an energy of adsorption by up to 0.02 eV (1.4%), a wider cell (where the site was the same) by 0.03 eV (2.2%), and more held layers by 0.04 eV (3.0%), where the percentages are of those energies' mean size.", "method": "Plane-wave PAW DFT in our DFT code. rev-vdW-DF2 made the structures and vibrations, from starts that learned potentials proposed, and r²SCAN+rVV10, optB88-vdW and RPBE are single points on those structures. optB88-vdW is close kin to rev-vdW-DF2, so their agreement shows little. RPBE has no dispersion, so it binds large fragments too weakly, to the slab and to each other. A star marks what is adsorbed. Energies are electronic, with no zero-point energy unless they say so. PET-MAD ran with D3 dispersion. The slab is Cu64, with its lowest 32 atoms held, in a cell of 0.90 nm² by 22.5 Å, with a dipole correction. Its k-mesh is 2×2 shifted for structures and 4×4 shifted for energies, which are extrapolated from a Gaussian smearing of 0.2 eV. Each energy had a search for lower electronic states. rev-vdW-DF2's also tested for a magnet, and the other methods have spin only where it found one. Each layer is the lowest that was found with every copy whole and touching the slab, and with no atom of the slab over about 1.8 Å from its site. It has to repeat with the cell, so an order that doesn't fit is missed. Copies may not come within bonding distance, of about 1.25 single bonds, except by metal, Si or B atoms, or as bare P. Nothing here tests a layer against breaking up, or against a compound of the film.", "known_errors": ["Against 9 binding energies of H, O and small molecules on Ru, Rh and Ir, derived from measurements, the mean absolute error was 0.33 eV (29% of the mean size) in rev-vdW-DF2, 0.49 (43%) in r²SCAN+rVV10, 0.33 (29%) in optB88-vdW and 0.29 (25%) in RPBE. In rev-vdW-DF2, all of them were too strong. RPBE's error is mostly that of NH₃ and two alkanes, which it binds too weakly or not at all. In rev-vdW-DF2, 7 differences between them of over 0.2 eV (0.61 on average) were 25% off, and 100% had the right sign. So rev-vdW-DF2 missed our pass mark (0.2 eV and 25%, with differences under 50% off and 85% right in sign). Trends between faces are barely tested. No measured case had a halogen, a precursor or a large ligand, or was on Mo or a compound.", "Against the 7 densest layers seen in vacuum on Ru and Rh, the mean absolute error was 0.10 of a layer (17% of the mean size) in rev-vdW-DF2, 0.14 (23%) in r²SCAN+rVV10, 0.10 (17%) in optB88-vdW and 0.08 (14%) in RPBE. Ours end where one more molecule binds by under 30 kT, partly at assumed temperatures, and Cl's and Br's were 56% and 31% too dense in rev-vdW-DF2, though slow sticking may limit the measured ones. Against 2 measured falls of binding with coverage on Ru, the mean absolute error was 0.18 eV (41% of the mean size) in rev-vdW-DF2, 0.15 (34%) in r²SCAN+rVV10, 0.18 (40%) in optB88-vdW and 0.07 (16%) in RPBE. So rev-vdW-DF2 met our pass mark (20% in the layers, and 0.2 eV and 50% in the falls). No measured case was of a large ligand, or on Mo or a compound.", "For 42 random fragments and faces, a search twice as long from another seed differed by 0.010 eV a copy on average over 216 counts (4% of their mean change with coverage), and 0.24 at worst, where no atom of the slab had moved by over 0.8 Å. Where one had, it was 0.037 eV a copy on average over 69 counts (11% of their mean change with coverage), and 0.23 at worst.", "In 54 random cases with no spin in the narrower cells, VASP's r²SCAN+rVV10 gave the changes in a copy's mean energy with coverage within 0.011 eV of this program's on average (2.4% of their mean size), and 0.05 eV at worst."], "search": "At each count the learned potential PET-MAD began 64 to 96 relaxations, of ordered and random arrangements and of changes to the lowest. Another learned potential also ranked the lowest, with short anneals. DFT relaxed up to 5 of each count, and a lower one may exist.", "reaction": "CH4(g) + NH3(g) → CN* + 3.5 H2(g)", "how_to_read": "A further copy's energy is the mean for those added since the row before. Structures have z from the clean slab's highest atom. Only the last listed copy vibrates, with everything else still, and it needn't be a typical one.", "clean_face_in_rev-vdW-DF2": {"sides_Å": [[10.2, 0.0], [-5.1, 8.84]], "repeats_of_its_smallest_cell": 16, "work_function_eV": 5.02, "highest_atoms_Å": "Cu -0.03 1.49 -2.06; Cu -1.30 3.70 -2.06; Cu -2.58 5.91 -2.06; Cu -3.85 8.12 -2.06; Cu 2.52 1.49 -2.06; Cu 1.25 3.70 -2.06; Cu -0.03 5.91 -2.06; Cu -1.30 8.12 -2.06; Cu 5.08 1.49 -2.06; Cu 3.80 3.70 -2.06; Cu 2.52 5.91 -2.06; Cu 1.25 8.12 -2.06; Cu 7.63 1.49 -2.06; Cu 6.35 3.70 -2.06; Cu 5.07 5.91 -2.06; Cu 3.80 8.12 -2.06; Cu 1.24 0.75 0.00; Cu -0.03 2.96 0.00; Cu -1.31 5.17 0.00; Cu -2.58 7.38 0.00; Cu 3.80 0.75 0.00; Cu 2.52 2.96 0.00; Cu 1.24 5.17 0.00; Cu -0.03 7.38 0.00; Cu 6.35 0.75 0.00; Cu 5.07 2.96 0.00; Cu 3.80 5.17 0.00; Cu 2.52 7.38 0.00; Cu 8.90 0.75 0.00; Cu 7.62 2.96 0.00; Cu 6.35 5.17 0.00; Cu 5.07 7.38 0.00"}, "layers": [{"copies": 1, "per_nm²": 1.1, "each_further_copy_eV": {"rev-vdW-DF2": 2.72, "r²SCAN+rVV10": 2.87, "optB88-vdW": 2.61, "RPBE": 3.12, "range": "0.51 eV, 18% of their mean size (0.26 eV without RPBE)", "signs": "agree"}, "in_rev-vdW-DF2": {"copies_by_their_bonds": {"C to 3 Cu": 1}, "bonds_to_the_slab_Å": {"C–Cu": "2.05 to 2.09"}, "mean_bader_charge_e": -0.59, "work_function_eV": 5.71, "largest_move_of_a_slab_atom_Å": 0.07, "the_last_copy's_wavenumbers_cm-1": "81 83 178 181 280 1990", "structure_Å": "C 8.92 2.22 1.48; N 8.85 2.26 2.66"}}, {"copies": 4, "per_nm²": 4.4, "each_further_copy_eV": {"rev-vdW-DF2": 2.83, "r²SCAN+rVV10": 2.99, "optB88-vdW": 2.71, "RPBE": 3.26, "range": "0.55 eV, 19% of their mean size (0.28 eV without RPBE)", "signs": "agree"}, "mean_of_all_copies_eV": {"rev-vdW-DF2": 2.8, "r²SCAN+rVV10": 2.96, "optB88-vdW": 2.69, "RPBE": 3.22}, "in_rev-vdW-DF2": {"copies_by_their_bonds": {"C to 3 Cu": 4}, "bonds_to_the_slab_Å": {"C–Cu": "2.04 to 2.07"}, "to_the_nearest_other_copy_Å": "4.42", "mean_bader_charge_e": -0.54, "work_function_eV": 7.3, "largest_move_of_a_slab_atom_Å": 0.06, "the_last_copy's_wavenumbers_cm-1": "71 78 193 194 290 1993", "structure_Å": "C 1.25 2.22 1.46; N 1.18 2.27 2.64; C 7.63 4.43 1.46; N 7.55 4.47 2.64; C 5.08 0.01 1.46; N 5.00 0.05 2.64; C 3.80 6.64 1.46; N 3.73 6.69 2.64"}}, {"copies": 5, "per_nm²": 5.5, "each_further_copy_eV": {"rev-vdW-DF2": 3.02, "r²SCAN+rVV10": 2.99, "optB88-vdW": 2.92, "RPBE": 3.75, "range": "0.83 eV, 26% of their mean size (0.10 eV without RPBE)", "signs": "agree"}, "mean_of_all_copies_eV": {"rev-vdW-DF2": 2.84, "r²SCAN+rVV10": 2.96, "optB88-vdW": 2.73, "RPBE": 3.33}, "in_rev-vdW-DF2": {"copies_by_their_bonds": {"C to 3 Cu": 3, "C to 3 Cu; N to 1 Cu": 2}, "bonds_to_the_slab_Å": {"C–Cu": "1.91 to 2.29", "N–Cu": "2.29 to 2.31"}, "to_the_nearest_other_copy_Å": "3.45 to 3.80", "mean_bader_charge_e": -0.54, "work_function_eV": 7.25, "largest_move_of_a_slab_atom_Å": 0.12, "the_last_copy_is_bonded": "C to 3 Cu", "the_last_copy's_wavenumbers_cm-1": "62 97 175 219 301 2009", "structure_Å": "C -1.28 3.63 1.45; N -1.27 3.67 2.63; C 6.71 6.62 1.51; N 6.17 5.82 2.21; C 5.05 -0.19 1.45; N 5.03 0.91 1.91; C 2.56 4.44 1.46; N 2.45 4.40 2.64; C 3.65 8.21 1.48; N 3.60 8.28 2.66"}}, {"copies": 6, "per_nm²": 6.7, "mean_of_all_copies_eV": {"rev-vdW-DF2": 2.89, "r²SCAN+rVV10": 3.02, "optB88-vdW": 2.78, "RPBE": 3.41}, "in_rev-vdW-DF2": {"copies_by_their_bonds": {"C to 3 Cu": 3, "C to 3 Cu; N to 1 Cu": 1, "C to 2 Cu; N to 1 Cu": 1, "C to 3 Cu; N to 3 Cu": 1}, "bonds_to_the_slab_Å": {"C–Cu": "1.90 to 2.27", "N–Cu": "2.00 to 2.27"}, "to_the_nearest_other_copy_Å": "3.19 to 3.41", "mean_bader_charge_e": -0.57, "work_function_eV": 7.12, "largest_move_of_a_slab_atom_Å": 0.89, "the_last_copy_is_bonded": "C to 3 Cu; N to 3 Cu", "the_last_copy's_wavenumbers_cm-1": "171 211 238 284 358 1860", "structure_Å": "C -1.43 3.66 1.60; N -1.37 2.49 1.85; C 5.14 4.45 1.43; N 5.28 4.42 2.61; C 1.72 4.16 1.55; N 2.06 3.20 2.16; C 0.41 -0.27 1.57; N 0.68 -0.50 2.70; C 7.20 -0.26 1.58; N 6.89 -0.51 2.69; C -1.30 8.19 1.46; N -1.28 7.01 1.68"}}, {"copies": 7, "per_nm²": 7.8, "mean_of_all_copies_eV": {"rev-vdW-DF2": 2.94, "r²SCAN+rVV10": 3.09, "optB88-vdW": 2.82, "RPBE": 3.46}, "in_rev-vdW-DF2": {"copies_by_their_bonds": {"C to 3 Cu": 4, "C to 3 Cu; N to 1 Cu": 2, "C to 3 Cu; N to 2 Cu": 1}, "bonds_to_the_slab_Å": {"C–Cu": "1.92 to 2.38", "N–Cu": "2.09 to 2.32"}, "to_the_nearest_other_copy_Å": "3.01 to 3.23", "mean_bader_charge_e": -0.53, "work_function_eV": 7.53, "largest_move_of_a_slab_atom_Å": 1.22, "the_last_copy_is_bonded": "C to 3 Cu; N to 1 Cu", "the_last_copy's_wavenumbers_cm-1": "81 113 178 255 375 1996", "structure_Å": "C 0.02 6.05 1.50; N -0.05 6.29 2.65; C 2.39 -0.09 1.48; N 2.34 -0.17 2.65; C 6.20 1.95 1.67; N 5.07 1.56 1.68; C -0.55 2.00 1.63; N -0.16 1.96 2.74; C -2.76 4.70 1.69; N -3.54 5.53 2.04; C 2.73 4.29 1.45; N 2.90 4.18 2.62; C 3.92 7.70 1.51; N 2.96 7.87 2.19"}}, {"copies": 8, "per_nm²": 8.9, "mean_of_all_copies_eV": {"rev-vdW-DF2": 3.02, "r²SCAN+rVV10": 3.19, "optB88-vdW": 2.91, "RPBE": 3.55}, "in_rev-vdW-DF2": {"copies_by_their_bonds": {"C to 3 Cu": 8}, "bonds_to_the_slab_Å": {"C–Cu": "2.02 to 2.06"}, "to_the_nearest_other_copy_Å": "3.09", "mean_bader_charge_e": -0.47, "work_function_eV": 8.46, "largest_move_of_a_slab_atom_Å": 0.13, "the_last_copy's_wavenumbers_cm-1": "90 124 228 238 331 2018", "structure_Å": "C -3.73 8.05 1.48; N -3.40 7.86 2.60; C 1.13 2.30 1.48; N 0.84 2.46 2.61; C 7.75 1.42 1.48; N 8.08 1.23 2.60; C 4.95 0.09 1.47; N 4.66 0.26 2.61; C 3.92 3.63 1.48; N 4.25 3.44 2.60; C 0.09 5.84 1.48; N 0.42 5.65 2.60; C 3.68 6.71 1.47; N 3.39 6.88 2.61; C -2.70 4.50 1.48; N -2.99 4.67 2.61"}}, {"copies": 9, "per_nm²": 10.0, "each_further_copy_eV": {"rev-vdW-DF2": 4.47, "r²SCAN+rVV10": 4.81, "optB88-vdW": 4.29, "RPBE": 5.1, "range": "0.81 eV, 17% of their mean size (0.52 eV without RPBE)", "signs": "agree"}, "mean_of_all_copies_eV": {"rev-vdW-DF2": 3.18, "r²SCAN+rVV10": 3.37, "optB88-vdW": 3.06, "RPBE": 3.72}, "in_rev-vdW-DF2": {"copies_by_their_bonds": {"C to 3 Cu": 9}, "bonds_to_the_slab_Å": {"C–Cu": "1.93 to 2.14"}, "to_the_nearest_other_copy_Å": "2.94 to 3.09", "mean_bader_charge_e": -0.46, "work_function_eV": 8.68, "largest_move_of_a_slab_atom_Å": 0.64, "the_last_copy's_wavenumbers_cm-1": "98 123 150 208 428 2009", "structure_Å": "C 2.80 5.75 1.49; N 3.04 5.61 2.64; C -0.28 5.75 1.50; N -0.49 5.61 2.65; C -2.23 8.65 1.66; N -2.07 8.56 2.82; C 4.75 8.65 1.66; N 4.58 8.56 2.82; C 4.21 2.44 1.43; N 4.62 2.69 2.51; C 6.37 6.18 1.43; N 6.36 5.70 2.52; C 1.26 2.61 1.66; N 1.26 2.79 2.82; C 1.26 8.42 1.50; N 1.28 8.67 2.65; C -1.66 2.43 1.42; N -2.13 2.70 2.47"}}, {"copies": 10, "per_nm²": 11.1, "each_further_copy_eV": {"rev-vdW-DF2": 5.36, "r²SCAN+rVV10": 5.49, "optB88-vdW": 5.36, "RPBE": 6.51, "range": "1.15 eV, 20% of their mean size (0.13 eV without RPBE)", "signs": "agree"}, "mean_of_all_copies_eV": {"rev-vdW-DF2": 3.4, "r²SCAN+rVV10": 3.58, "optB88-vdW": 3.29, "RPBE": 4.0}, "in_rev-vdW-DF2": {"copies_by_their_bonds": {"C to 3 Cu": 9, "C to 3 Cu; N to 1 Cu": 1}, "bonds_to_the_slab_Å": {"C–Cu": "1.95 to 2.32", "N–Cu": "2.27"}, "to_the_nearest_other_copy_Å": "2.72 to 2.95", "mean_bader_charge_e": -0.45, "work_function_eV": 8.78, "largest_move_of_a_slab_atom_Å": 0.4, "the_last_copy_is_bonded": "C to 3 Cu", "the_last_copy's_wavenumbers_cm-1": "140 203 247 302 348 2049", "structure_Å": "C -1.10 7.63 1.50; N -0.92 7.47 2.66; C 7.63 4.34 1.44; N 7.63 3.39 2.16; C -0.26 1.60 1.56; N -0.21 1.54 2.73; C 2.53 5.96 1.41; N 2.52 5.97 2.59; C 0.15 4.46 1.47; N 0.04 4.63 2.63; C 6.16 7.55 1.51; N 6.01 7.49 2.68; C 5.32 1.60 1.58; N 5.29 1.54 2.75; C 7.64 -0.01 1.41; N 7.64 -0.08 2.58; C 2.53 1.76 1.57; N 2.53 2.67 2.33; C 4.91 4.46 1.49; N 5.01 4.63 2.65"}}, {"copies": 12, "per_nm²": 13.3, "each_further_copy_eV": {"rev-vdW-DF2": 5.93, "r²SCAN+rVV10": 6.37, "optB88-vdW": 5.77, "RPBE": 6.7, "range": "0.93 eV, 15% of their mean size (0.60 eV without RPBE)", "signs": "agree"}, "mean_of_all_copies_eV": {"rev-vdW-DF2": 3.82, "r²SCAN+rVV10": 4.05, "optB88-vdW": 3.71, "RPBE": 4.45}, "in_rev-vdW-DF2": {"copies_by_their_bonds": {"C to 3 Cu": 8, "C to 1 Cu": 4}, "bonds_to_the_slab_Å": {"C–Cu": "1.88 to 2.03"}, "to_the_nearest_other_copy_Å": "2.94 to 2.96", "mean_bader_charge_e": -0.37, "work_function_eV": 9.85, "largest_move_of_a_slab_atom_Å": 0.09, "the_last_copy_is_bonded": "C to 3 Cu", "the_last_copy's_wavenumbers_cm-1": "156 157 299 312 313 2043", "structure_Å": "C 6.34 3.70 1.49; N 6.34 3.70 2.66; C 1.24 3.70 1.49; N 1.24 3.70 2.66; C 3.79 8.12 1.49; N 3.79 8.12 2.66; C 3.79 -0.72 1.49; N 3.79 -0.72 2.66; C 3.79 5.17 1.82; N 3.79 5.17 2.99; C -3.86 6.64 1.47; N -3.87 6.64 2.64; C 6.34 0.75 1.82; N 6.34 0.75 2.99; C -1.31 2.22 1.47; N -1.32 2.23 2.64; C -1.31 5.17 1.82; N -1.31 5.17 2.99; C 1.24 6.64 1.47; N 1.24 6.64 2.64; C 1.24 0.75 1.82; N 1.24 0.75 2.99; C 3.79 2.22 1.47; N 3.79 2.23 2.64"}}, {"copies": 13, "per_nm²": 14.4, "each_further_copy_eV": {"rev-vdW-DF2": 6.93, "r²SCAN+rVV10": 7.3, "optB88-vdW": 7.04, "RPBE": 8.2, "range": "1.27 eV, 17% of their mean size (0.37 eV without RPBE)", "signs": "agree"}, "mean_of_all_copies_eV": {"rev-vdW-DF2": 4.06, "r²SCAN+rVV10": 4.3, "optB88-vdW": 3.96, "RPBE": 4.74}, "in_rev-vdW-DF2": {"copies_by_their_bonds": {"C to 3 Cu": 12, "C to 1 Cu": 1}, "bonds_to_the_slab_Å": {"C–Cu": "1.95 to 2.13"}, "to_the_nearest_other_copy_Å": "2.61 to 2.77", "mean_bader_charge_e": -0.38, "work_function_eV": 9.51, "largest_move_of_a_slab_atom_Å": 0.23, "the_last_copy_is_bonded": "C to 3 Cu", "the_last_copy's_wavenumbers_cm-1": "183 224 259 319 403 2023", "structure_Å": "C -2.27 5.69 1.43; N -2.04 5.65 2.58; C 2.68 4.25 1.55; N 2.84 4.29 2.71; C -0.35 1.33 1.42; N -0.51 1.14 2.57; C -3.91 7.88 1.56; N -3.81 7.79 2.72; C 1.02 6.58 1.55; N 0.99 6.45 2.72; C 7.63 2.95 2.18; N 7.63 2.95 3.36; C -1.06 8.17 1.56; N -1.03 8.31 2.72; C 2.38 1.66 1.55; N 2.22 1.62 2.71; C 3.87 6.87 1.56; N 3.77 6.96 2.72; C 5.12 1.85 1.43; N 5.03 2.07 2.58; C -0.06 4.07 1.41; N 0.03 3.84 2.56; C 7.34 0.22 1.41; N 7.09 0.26 2.56; C 5.40 4.58 1.41; N 5.57 4.77 2.55"}}], "denser_layers": "The search stopped once further copies bound over 3.5 eV more weakly than a lone one on PET-MAD. Beyond 12 in the cell further copies bind over 3.5 eV more weakly than a lone one in rev-vdW-DF2, so those rows are forced packings. A real layer may saturate well before that, or take up more by rebuilding the face further.", "lower_structures": ["In rev-vdW-DF2, with 6 in the cell, a start in which one of the slab's atoms left its site ended 0.47 eV a cell lower, so that layer is at best metastable.", "In rev-vdW-DF2, with 10 in the cell, a start in which one of the slab's atoms left its site ended 1.79 eV a cell lower, so that layer is at best metastable.", "In rev-vdW-DF2, with 12 in the cell, a start in which two copies came within bonding distance ended 7.24 eV a cell lower, so that layer is at best metastable."], "whether_the_methods_agree_on_further_copies": {"margin_eV": 0.05, "on_each_member's_sign": {"agree": 7, "disagree": 0}, "on_each_pair's_order": {"agree": 20, "disagree": 0, "too_close_to_tell": 1}}, "doubts": ["Some of these results are doubtful; see the notes after them."], "notes_on_the_results": {"doubts": ["With 6, 7 in the cell, atoms of the slab move by up to 1.2 Å, which the listed structures don't show. So those energies include a lifting of atoms or a rebuilding of the face, which wasn't searched for itself. They can lie several eV a cell above the lowest, so no further copy's energy is listed between such a row and the next."]}, "run_times": ["a search for a fragment's layers with the learned potential PET-MAD (90 atoms): 5,662 s on 16 vCPUs (Intel Xeon).", "anneals by molecular dynamics, and relaxations with a learned potential, and not DFT, 10 runs (66 to 90 atoms): 91 to 127 s each on one shared H100.", "relaxations with a learned potential, and not DFT, 10 runs (66 to 90 atoms): 1 to 6 s each on one shared H100.", "rev-vdW-DF2 relaxation of a slab in our DFT code, 42 runs (64 to 90 atoms): 28 to 433 s each on 16 vCPUs (AMD EPYC, Intel Xeon).", "rev-vdW-DF2 single point on a slab in our DFT code, with a search for lower electronic states, 12 runs (64 to 90 atoms): 61 to 1,017 s each on 16 vCPUs (AMD EPYC, Intel Xeon).", "r²SCAN+rVV10 single point on a slab in our DFT code, with a search for lower electronic states, 11 runs (64 to 90 atoms): 156 to 525 s each on 16 vCPUs (AMD EPYC, Intel Xeon).", "optB88-vdW single point on a slab in our DFT code, with a search for lower electronic states, 11 runs (64 to 90 atoms): 51 to 179 s each on 16 vCPUs (AMD EPYC, Intel Xeon).", "RPBE single point on a slab in our DFT code, with a search for lower electronic states, 11 runs (64 to 90 atoms): 42 to 224 s each on 16 vCPUs (AMD EPYC, Intel Xeon).", "rev-vdW-DF2 force constants of an adsorbate by finite differences in our DFT code, 10 runs (66 to 90 atoms): 162 to 574 s each on 16 vCPUs (AMD EPYC, Intel Xeon)."]}